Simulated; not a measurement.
{"material": "amorphous SiO₂/largely crystalline HfO₂ with an oxide layer of 50% W and 50% Zr, at 10.9×10¹⁴ cations/cm²", "family": "thinner and thicker dipole layers between amorphous silica and largely crystalline hafnia", "design": {"dopant": "Zr", "codopant": "W", "share": 50, "cations": 12}, "added_cations_1e14_per_cm2": {"W": 5.44, "Zr": 5.44}, "method": "Learned potentials made this structure. NEP89 quenched the two films, and PET-MAD relaxed them, and then, with every mass set to 25 u, melted the middle of the stack at 5000 K, held it at 3200 K for 4.5 ps, cooled it to 1400 K in 9 ps and then to 100 K, and relaxed it. r²SCAN at 500 eV (PAW, Γ point, dipole correction) then relaxed it for up to 12 steps, towards 0.12 eV/Å. Atoms tagged 0 stayed where the potentials put them, and those tagged 2 moved as one body. The undoped stacks' and crystalline oxides' values were calculated beforehand in the DFT code, with the same PAW files. A threshold shift is the vacuum step of a blank, which is the same stack with a layer of HfO₂, less this stack's. The blank's layer has as many cations as this one. What HSE06 adds to the blank is taken from a blank with eight. No cell was tested for whether bonds still join the silica to the hafnia.", "check_against_measurements": "At this dose the method failed its check. With La, Al and Y, mean shifts from the blank were 0.37 V off, where predicting no shift gives 0.29, though the three came out in the measured order. From the stack with no layer, which wasn't the check's zero, they were 0.20 V off. The measured values were interpolated or scaled from other doses, and the other elements and quantities are unchecked at this one. No measured shift was compared for W. No measured shift was compared for Zr.", "limits": "There is no silicon channel, gate metal or fixed charge, and the layer was put at the interface by hand. The potentials have no explicit long-range electrostatics. PET-MAD's energies favour large dipoles more than r²SCAN's do, so it probably exaggerates differences between layers. The slab's free faces can set its gap. The melt's height is fixed by an assumed volume for each oxide, which the added thickness mostly repeats.", "note": "This is one small glass. Its step scatters from glass to glass by 0.6 to 1.2 V, depending on the layer, so only the mean of many is a prediction. A state's shares are as the DFT code divides it among the atoms, and another division would give other shares.", "zero_of_the_shifts": "The blank only adds HfO₂ to HfO₂, which should shift nothing, yet its vacuum step lies 0.41 ± 0.05 V from that of the stack with no layer, for an unknown cause. So the zero of these shifts is unsure by about that much, and those from the blank were mostly more negative than the measured ones. This layer's mean shift is negative from the blank and positive from the stack with no layer, so the calculation doesn't show which way it moves a threshold.", "threshold_shift_of_all_cells_V": {"mean": -0.16, "standard_error": 0.068, "cells": 128, "mean_from_the_stack_with_no_layer": 0.25}, "r2SCAN": {"vacuum_step_hafnia_less_silica_eV": -2.446, "slab_gap_eV": 2.408, "highest_filled_state_shares": {"Si": 0.03, "O": 0.97, "Hf": 0.0, "W": 0.0, "Zr": 0.0}, "lowest_empty_state_shares": {"Si": 0.0, "O": 0.38, "Hf": 0.02, "W": 0.59, "Zr": 0.01}, "threshold_shift_V": 0.195, "largest_force_left_eV_per_angstrom": 0.068, "dopants": {"W": {"effective_coordination_number": 4.53, "oxygen_bond_angstrom": 1.836, "share_of_its_oxygens_on_Si": 0.08, "share_of_its_oxygens_on_Hf": 0.24}, "Zr": {"effective_coordination_number": 5.43, "oxygen_bond_angstrom": 2.09, "share_of_its_oxygens_on_Si": 0.17, "share_of_its_oxygens_on_Hf": 0.4}}, "Si_O_Si_bridges": 45, "oxygens_on_one_Si": 6, "O_O_bonds": 0}, "structure_from_the_learned_potentials": {"cell_angstrom": [10.5, 10.5, 32.0], "elements": "Si O O O O Si Si O O O Si O Si O O Si Si O Si Si O O O O O O O Si O O Si O O O O O O O Si O Si Si O O Si O Si O O O O Si O O O O Si O O O Si O O Si O O Si O O Si Si Si O Hf Hf O O O O O O O O Hf O Hf O O O O O Hf O Hf O Hf O O O O O Hf Hf O O Hf Hf O O O O O Hf Hf O O O O Hf Hf O O O O Hf Hf O O O O Hf Hf O O Hf Hf O Hf Hf O O O Hf O O W O Zr O O W Zr O O O O O O O Zr O O O O W O Zr W Zr O O Zr O O O O O O O O O W W O O O", "tags": "000001011011011100101010101100101100001101100101011011011110000110100100221222121111112221212121122121112212111222111122122112111222222112212211111111111111111111111111111111111111111111", "positions_angstrom": [[2.89, 8.423, 5.888], [7.888, 6.806, 6.237], [8.286, 2.009, 7.215], [9.665, 8.575, 5.74], [4.387, 8.602, 5.313], [9.191, 9.028, 13.77], [6.776, 9.222, 8.77], [4.202, 3.626, 9.753], [0.361, 5.042, 12.938], [8.072, 8.752, 7.906], [1.051, 10.35, 12.554], [0.061, 5.688, 10.426], [1.938, 3.24, 6.955], [7.208, 0.108, 9.453], [6.493, 7.625, 12.512], [9.016, 5.395, 10.03], [1.843, 8.073, 8.43], [3.144, 2.26, 6.476], [7.886, 6.828, 12.374], [1.388, 6.0, 6.43], [5.863, 2.012, 10.666], [4.971, 0.527, 5.723], [2.396, 9.499, 12.32], [1.742, 9.541, 5.531], [8.444, 3.966, 10.583], [8.966, 5.626, 8.425], [8.071, 6.436, 10.819], [8.93, 2.791, 11.606], [0.643, 9.047, 7.888], [0.4, 2.81, 6.651], [0.569, 1.387, 10.183], [2.182, 4.626, 6.193], [4.237, 8.018, 11.481], [8.86, 3.105, 13.175], [7.006, 9.18, 5.478], [5.868, 2.868, 6.168], [1.496, 6.551, 7.962], [10.315, 5.756, 6.133], [2.656, 8.153, 11.459], [6.248, 8.221, 9.899], [8.16, 8.385, 6.312], [6.823, 0.741, 10.886], [8.175, 1.372, 11.449], [10.125, 0.452, 6.261], [8.85, 5.644, 6.801], [2.174, 1.76, 10.245], [0.329, 9.528, 6.35], [2.111, 8.344, 9.955], [4.987, 1.571, 8.227], [10.433, 2.582, 11.048], [1.945, 6.828, 12.004], [9.874, 1.693, 7.232], [0.381, 0.039, 11.08], [6.01, 10.103, 11.711], [2.157, 7.042, 5.453], [9.087, 7.875, 12.675], [5.742, 8.521, 11.414], [2.192, 4.359, 11.11], [7.971, 5.689, 13.488], [5.635, 9.435, 7.643], [4.702, 1.822, 6.634], [6.578, 3.609, 8.529], [3.113, 8.473, 7.505], [1.137, 5.474, 11.622], [10.288, 6.574, 15.234], [1.97, 3.516, 8.54], [2.638, 3.318, 9.98], [10.328, 1.296, 8.717], [8.047, 4.34, 6.337], [5.44, 2.723, 9.296], [7.188, 3.207, 7.059], [5.518, 9.542, 6.03], [3.509, 2.164, 24.859], [0.008, 0.694, 26.252], [1.822, 7.444, 21.322], [7.004, 2.164, 24.864], [5.253, 4.652, 26.629], [5.259, 7.093, 26.68], [5.228, 8.79, 23.005], [5.26, 9.901, 26.625], [0.373, 5.979, 20.739], [8.83, 6.093, 22.567], [8.738, 8.841, 22.985], [3.52, 10.217, 22.569], [8.636, 5.419, 19.477], [10.477, 4.804, 22.569], [0.005, 4.692, 24.672], [0.003, 7.415, 24.867], [0.013, 9.943, 24.668], [8.834, 0.843, 22.298], [1.761, 9.898, 26.623], [5.239, 7.462, 21.397], [3.506, 4.693, 24.674], [3.518, 4.975, 22.604], [0.006, 2.167, 24.866], [7.093, 4.746, 22.512], [1.767, 8.797, 22.911], [3.506, 7.413, 24.869], [8.754, 4.652, 26.628], [10.365, 3.401, 20.993], [7.01, 7.411, 24.861], [1.824, 2.273, 21.352], [8.656, 7.625, 21.316], [1.726, 6.036, 22.841], [1.76, 1.84, 26.676], [3.509, 0.694, 26.25], [5.192, 2.292, 21.233], [8.752, 7.096, 26.687], [6.951, 8.851, 21.109], [10.416, 8.725, 21.019], [8.756, 3.636, 23.084], [3.512, 9.938, 24.669], [7.007, 5.945, 26.256], [8.755, 3.282, 25.154], [5.342, 3.522, 22.963], [5.579, 10.463, 14.79], [3.593, 8.831, 21.001], [9.313, 3.102, 18.597], [7.005, 0.696, 26.255], [8.756, 8.532, 25.152], [5.274, 0.854, 22.774], [1.754, 4.648, 26.628], [8.76, 9.904, 26.62], [5.327, 6.036, 22.8], [0.42, 9.773, 19.197], [1.756, 8.529, 25.152], [7.925, 6.741, 17.07], [3.491, 3.564, 21.23], [8.217, 7.964, 19.212], [5.254, 1.845, 26.682], [5.255, 3.284, 25.154], [5.259, 8.53, 25.153], [1.75, 7.09, 26.682], [7.007, 9.941, 24.671], [0.002, 5.944, 26.257], [7.017, 10.28, 22.569], [1.661, 3.514, 22.996], [1.757, 3.282, 25.152], [3.503, 5.943, 26.259], [0.527, 0.764, 20.712], [8.754, 1.844, 26.681], [7.007, 4.689, 24.673], [0.052, 10.232, 22.536], [6.924, 6.29, 20.893], [2.592, 0.232, 15.005], [0.882, 1.624, 15.167], [6.815, 0.892, 20.795], [7.09, 10.02, 19.04], [1.738, 0.856, 22.904], [5.131, 10.098, 19.155], [3.132, 2.662, 17.989], [9.482, 4.649, 14.251], [3.935, 8.915, 16.772], [3.449, 4.079, 17.12], [5.588, 7.178, 19.046], [9.047, 0.17, 19.351], [2.178, 0.097, 18.631], [1.747, 1.866, 16.765], [0.218, 9.508, 13.65], [7.649, 0.24, 15.447], [9.793, 0.989, 15.63], [0.621, 3.325, 14.975], [7.297, 1.814, 18.582], [3.455, 1.072, 21.057], [7.216, 6.366, 18.803], [8.155, 10.25, 13.598], [8.628, 1.979, 20.429], [9.665, 7.356, 16.672], [0.07, 4.662, 19.206], [8.828, 8.683, 15.343], [3.527, 6.348, 21.029], [3.481, 9.156, 18.836], [0.021, 6.159, 17.797], [7.133, 2.18, 16.043], [8.831, 4.138, 16.27], [4.489, 2.561, 19.144], [4.255, 1.321, 16.894], [7.049, 3.39, 20.975], [1.733, 8.124, 19.347], [7.125, 9.83, 17.089], [1.176, 1.302, 13.314], [7.748, 3.212, 17.409], [4.126, 10.427, 15.818], [6.682, 4.6, 17.978], [10.445, 8.842, 17.382], [1.754, 3.222, 19.158]]}, "structure_after_r2SCAN": {"cell_angstrom": [10.5, 10.5, 32.0], "elements": "Si O O O O Si Si O O O Si O Si O O Si Si O Si Si O O O O O O O Si O O Si O O O O O O O Si O Si Si O O Si O Si O O O O Si O O O O Si O O O Si O O Si O O Si O O Si Si Si O Hf Hf O O O O O O O O Hf O Hf O O O O O Hf O Hf O Hf O O O O O Hf Hf O O Hf Hf O O O O O Hf Hf O O O O Hf Hf O O O O Hf Hf O O O O Hf Hf O O Hf Hf O Hf Hf O O O Hf O O W O Zr O O W Zr O O O O O O O Zr O O O O W O Zr W Zr O O Zr O O O O O O O O O W W O O O", "tags": "000001011011011100101010101100101100001101100101011011011110000110100100221222121111112221212121122121112212111222111122122112111222222112212211111111111111111111111111111111111111111111", "positions_angstrom": [[2.89, 8.423, 5.888], [7.888, 6.806, 6.237], [8.286, 2.009, 7.215], [9.665, 8.575, 5.74], [4.387, 8.602, 5.313], [9.306, 8.987, 13.847], [6.776, 9.222, 8.77], [4.204, 3.618, 9.758], [0.388, 5.071, 12.959], [8.072, 8.752, 7.906], [1.121, 10.325, 12.567], [0.091, 5.659, 10.424], [1.938, 3.24, 6.955], [7.209, 0.104, 9.466], [6.545, 7.614, 12.532], [9.042, 5.383, 10.029], [1.843, 8.073, 8.43], [3.144, 2.26, 6.476], [7.935, 6.805, 12.424], [1.388, 6.0, 6.43], [5.858, 1.998, 10.666], [4.971, 0.527, 5.723], [2.464, 9.48, 12.312], [1.742, 9.541, 5.531], [8.473, 3.952, 10.593], [8.966, 5.626, 8.425], [8.131, 6.416, 10.872], [8.949, 2.777, 11.621], [0.643, 9.047, 7.888], [0.4, 2.81, 6.651], [0.576, 1.362, 10.181], [2.182, 4.626, 6.193], [4.285, 7.977, 11.478], [8.924, 3.1, 13.2], [7.006, 9.18, 5.478], [5.868, 2.868, 6.168], [1.496, 6.551, 7.962], [10.315, 5.756, 6.133], [2.705, 8.133, 11.442], [6.295, 8.207, 9.911], [8.16, 8.385, 6.312], [6.825, 0.735, 10.897], [8.162, 1.374, 11.493], [10.125, 0.452, 6.261], [8.85, 5.644, 6.801], [2.18, 1.737, 10.23], [0.329, 9.528, 6.35], [2.138, 8.344, 9.953], [4.987, 1.571, 8.227], [10.449, 2.545, 11.072], [1.989, 6.808, 11.986], [9.874, 1.693, 7.232], [0.41, 0.027, 11.115], [6.045, 10.081, 11.739], [2.157, 7.042, 5.453], [9.138, 7.839, 12.761], [5.788, 8.498, 11.424], [2.197, 4.312, 11.133], [8.022, 5.67, 13.551], [5.635, 9.435, 7.643], [4.702, 1.822, 6.634], [6.578, 3.609, 8.529], [3.113, 8.473, 7.505], [1.165, 5.457, 11.619], [10.41, 6.523, 15.341], [1.97, 3.516, 8.54], [2.643, 3.298, 9.973], [10.328, 1.296, 8.717], [8.047, 4.34, 6.337], [5.444, 2.718, 9.293], [7.188, 3.207, 7.059], [5.518, 9.542, 6.03], [3.682, 2.165, 25.003], [0.181, 0.695, 26.396], [2.002, 7.43, 21.474], [7.177, 2.164, 25.008], [5.427, 4.652, 26.773], [5.432, 7.093, 26.824], [5.395, 8.782, 23.148], [5.433, 9.902, 26.769], [0.562, 5.964, 20.883], [9.0, 6.075, 22.689], [8.918, 8.822, 23.126], [3.694, 10.202, 22.709], [8.832, 5.425, 19.632], [10.652, 4.788, 22.707], [0.178, 4.693, 24.816], [0.176, 7.416, 25.011], [0.187, 9.944, 24.812], [9.006, 0.828, 22.445], [1.934, 9.899, 26.767], [5.409, 7.451, 21.535], [3.679, 4.693, 24.817], [3.696, 4.957, 22.742], [0.18, 2.167, 25.01], [7.266, 4.722, 22.648], [1.934, 8.792, 23.056], [3.68, 7.414, 25.013], [8.928, 4.652, 26.771], [10.548, 3.386, 21.129], [7.184, 7.412, 25.004], [1.991, 2.249, 21.494], [8.838, 7.603, 21.44], [1.9, 6.033, 22.994], [1.934, 1.84, 26.819], [3.682, 0.694, 26.394], [5.361, 2.263, 21.357], [8.926, 7.097, 26.831], [7.126, 8.816, 21.269], [10.584, 8.701, 21.158], [8.933, 3.627, 23.227], [3.686, 9.939, 24.812], [7.18, 5.946, 26.4], [8.928, 3.282, 25.298], [5.511, 3.513, 23.099], [5.788, 10.479, 14.939], [3.76, 8.812, 21.144], [9.494, 3.097, 18.726], [7.179, 0.697, 26.398], [8.929, 8.532, 25.296], [5.446, 0.843, 22.906], [1.927, 4.649, 26.772], [8.934, 9.905, 26.764], [5.508, 6.029, 22.937], [0.571, 9.735, 19.314], [1.929, 8.53, 25.295], [8.087, 6.716, 17.209], [3.66, 3.539, 21.378], [8.371, 7.945, 19.351], [5.428, 1.845, 26.826], [5.429, 3.284, 25.298], [5.433, 8.53, 25.297], [1.924, 7.091, 26.825], [7.18, 9.942, 24.815], [0.175, 5.945, 26.401], [7.192, 10.263, 22.706], [1.833, 3.507, 23.136], [1.93, 3.282, 25.296], [3.677, 5.944, 26.403], [0.701, 0.736, 20.854], [8.928, 1.845, 26.825], [7.181, 4.69, 24.816], [0.221, 10.216, 22.672], [7.085, 6.246, 21.017], [2.811, 0.326, 15.053], [1.074, 1.641, 15.216], [6.99, 0.86, 20.934], [7.261, 9.976, 19.172], [1.906, 0.852, 23.051], [5.304, 10.062, 19.311], [3.312, 2.689, 18.097], [9.547, 4.626, 14.283], [4.068, 8.976, 16.894], [3.668, 4.127, 17.282], [5.765, 7.166, 19.202], [9.209, 0.134, 19.523], [2.308, 0.092, 18.73], [1.956, 1.949, 16.816], [0.33, 9.453, 13.672], [7.857, 0.201, 15.573], [10.015, 0.964, 15.73], [0.749, 3.322, 14.974], [7.485, 1.803, 18.737], [3.619, 1.041, 21.192], [7.376, 6.321, 18.953], [8.29, 10.232, 13.706], [8.797, 1.948, 20.561], [9.815, 7.312, 16.783], [0.261, 4.652, 19.34], [8.997, 8.66, 15.44], [3.699, 6.327, 21.182], [3.636, 9.172, 18.959], [0.181, 6.125, 17.913], [7.331, 2.135, 16.209], [8.979, 4.116, 16.37], [4.64, 2.552, 19.285], [4.452, 1.341, 17.026], [7.226, 3.362, 21.123], [1.911, 8.121, 19.495], [7.328, 9.805, 17.231], [1.27, 1.255, 13.366], [7.941, 3.196, 17.545], [4.31, 10.468, 15.926], [6.855, 4.593, 18.131], [10.587, 8.798, 17.518], [1.932, 3.222, 19.273]]}, "run_times": ["melt and quench of 2 cells with the learned potential PET-MAD, 64 runs (186 atoms): 4,592 to 6,851 s each on 4 vCPUs (AMD EPYC).", "r²SCAN relaxation, 128 runs (186 atoms): 148 to 1,033 s each on 16 vCPUs (AMD EPYC, Intel Xeon).", "HSE06 single point, 4 runs (186 atoms): 611 to 1,264 s each on 16 vCPUs (AMD EPYC, Intel Xeon)."]}